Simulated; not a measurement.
{"conductor": "CoSi2 (fluorite)", "boundary": "Σ3 (112)[1-10] symmetric tilt boundary", "disorientation_deg": 60.0, "guest": "Si in place of Co", "series": ["The resistance that guests add to the Σ3 (112)[1-10] symmetric tilt boundary of CoSi2 (fluorite)", "The resistance that Si adds to conductors' grain boundaries"], "method": "Landauer transmission at zero bias between two semi-infinite perfect crystals, from plane-wave PAW DFT in our DFT code, in r²SCAN, PBEsol and LAK (the meta-GGA of Lebeda, Aschebrock and Kümmel), all on one structure. The junction's potential comes from a slab of 135 atoms, with about 15 Å or more of each crystal, k-points that span 38 Å or more, a Gaussian smearing of 0.1 eV and no search for lower electronic states. Each crystal's potential comes from a bulk run of its own. The plane waves fade out smoothly around 510 eV in r²SCAN, 390 eV in PBEsol and 570 eV in LAK. The conductance per area, G, is averaged over the electrons' energies at 300 K, with the atoms at rest, and is summed over 565 inequivalent k-points in r²SCAN, which the program refined. With G₁ and G₂ the perfect crystals' ballistic conductances, the specific resistance is 1/G − (1/G₁ + 1/G₂)/2, a formula that takes the arriving electrons' directions to be randomised. 1 fΩ m² is 10⁻¹⁵ Ω m². Those sizes and methods are of the cell with 2.89 guests per nm². The clean boundary has the same cutoffs, in its own repeat.", "structure_found_by": "The clean boundary is flat, ordered and at 0 K. 869 trials on interatomic potentials, ranked by the learned potential PET-MAD, proposed its forms, at the crystal's own composition. r²SCAN relaxed the best in a periodic bicrystal, whose boundaries are about 12 Å apart, and this is the lowest that ended soundly, or the simplest that ties with it. It was then set between two perfect crystals at r²SCAN's lattice, which were held at the offset of that bicrystal's grains, and r²SCAN relaxed the 19 Å between them again, in a slab with about 7 Å or more of each. At 0.96 guests per nm², a learned potential proposed the guest's sites, r²SCAN relaxed 6 of them, and the lowest sound one was taken. Each denser cell starts from that site in a smaller repeat, with no new search, so it needn't be the lowest form at its coverage, and whether it would form wasn't calculated. Every cell was relaxed as a bicrystal with guests at one of its two boundaries, whose grains could part and slide, and then between perfect crystals as the clean one was. The guests are an ordered array, and not a random one. The dilute guest had no moment over 0.1 μB, so no cell has spin.", "tests": "On 15 ordered grain boundaries in 11 conductors, 25 Å of each crystal in the slab changed the resistance by at most 0.5%. Relaxing a region about 10 Å thicker around each of those boundaries changed its resistance by at most 2%. As a second code, SIESTA with TBtrans repeated 200 of our smaller ordered boundaries in PBEsol, on the same structures and by the same formula. Of those, 95 had a guest, and 183 were drawn at random. It gave no result on 2 more. Our DFT code's whole resistance differed from SIESTA's by a median 1.3%, and by at most 20%. In seven null tests, in which the guest was the host's own atom in a shaken supercell, the resistance came within 1.5% of the clean boundary's, and our margin for a real change is twice that. Without the refined run, what the guests add in the main method moved by a median 0.2% of the clean boundary's resistance, and by at most 3%, in 51 cells of 19 cases. A null test at copper's coherent twin was then 3.6% off, so without that run the margin is 7% at a boundary that reflects under a tenth.", "lab_check": "We found no usable measurement of what a known amount of an impurity adds to a boundary's resistance. On elemental metals' clean boundaries this method missed its lab check, as in earlier studies, since real polycrystals resisted up to several times as much.", "the_dilute_site": {"about": "In r²SCAN, PBEsol and RPBE, on r²SCAN's structures, scaled to each method's lattice, at a fixed length and at 0 K. A negative energy favours the boundary over the guest's lowest such site in the bulk. In 20 tests, twice the area moved such an energy by about 0.04 eV on average (3 to 6% of the mean size), and by 0.2 eV at most. The lab check above isn't of these energies.", "sort": "in place of Co", "distance_from_the_boundary's_plane_A": 1.11}, "by_coverage": [{"guests_per_nm2": 0.96, "guests'_spacing_along_their_rows_and_between_those_A": [9.2, 11.3], "doubts": ["Some of these results are doubtful; see the notes after them."], "results": {"r²SCAN": {"specific_resistance_fOhm_m2": 1.26, "conductance_per_fOhm_m2": 0.4009, "perfect_crystal's_ballistic_conductance_per_fOhm_m2": 0.811, "percent_of_channels_reflected": 50.6, "program's_estimate_of_the_k_sum's_error_in_the_conductance_percent": 0.7}, "PBEsol": {"specific_resistance_fOhm_m2": 1.2, "conductance_per_fOhm_m2": 0.4119, "perfect_crystal's_ballistic_conductance_per_fOhm_m2": 0.817, "percent_of_channels_reflected": 49.6, "program's_estimate_of_the_k_sum's_error_in_the_conductance_percent": 0.7}, "LAK": {"specific_resistance_fOhm_m2": 1.31, "conductance_per_fOhm_m2": 0.3927, "perfect_crystal's_ballistic_conductance_per_fOhm_m2": 0.806, "percent_of_channels_reflected": 51.3, "program's_estimate_of_the_k_sum's_error_in_the_conductance_percent": 0.7}}, "clean_boundary's_specific_resistance_fOhm_m2": {"r²SCAN": 1.71, "PBEsol": 1.6, "LAK": 1.8}, "added_resistance_fOhm_m2": {"r²SCAN": -0.45, "PBEsol": -0.4, "LAK": -0.5}, "added_as_percent_of_the_clean": {"r²SCAN": -26, "PBEsol": -25, "LAK": -28}, "agreement": "All 3 methods with a value have it lower the resistance, by 25% to 28%.", "in_r²SCAN": {"guest's_neighbours_within_1.25_times_its_shortest_bonds_A": {"Co": [2.26], "Si": [2.42, 2.42, 2.44, 2.46, 2.46, 2.46, 2.5]}, "widening_over_the_clean_boundary_A": 0.06, "grains'_slide_from_the_start_A": 0.31, "largest_change_in_a_distance_under_3.5_A_from_the_start_A": 0.24, "guest's_Bader_charge_e": -0.37}, "notes_on_the_results": {"doubts": ["In r²SCAN and PBEsol and LAK this cell or the clean one lacks the second, refined self-consistent run, so their difference is less sure."]}}, {"guests_per_nm2": 2.89, "guests'_spacing_along_their_rows_and_between_those_A": [3.8, 9.2], "doubts": ["Some of these results are doubtful; see the notes after them."], "results": {"r²SCAN": {"specific_resistance_fOhm_m2": 1.83, "conductance_per_fOhm_m2": 0.3266, "perfect_crystal's_ballistic_conductance_per_fOhm_m2": 0.812, "percent_of_channels_reflected": 59.8, "program's_estimate_of_the_k_sum's_error_in_the_conductance_percent": 0.5}, "PBEsol": {"specific_resistance_fOhm_m2": 1.72, "conductance_per_fOhm_m2": 0.3393, "perfect_crystal's_ballistic_conductance_per_fOhm_m2": 0.817, "percent_of_channels_reflected": 58.5, "program's_estimate_of_the_k_sum's_error_in_the_conductance_percent": 0.5}, "LAK": {"specific_resistance_fOhm_m2": 1.92, "conductance_per_fOhm_m2": 0.3164, "perfect_crystal's_ballistic_conductance_per_fOhm_m2": 0.807, "percent_of_channels_reflected": 60.8, "program's_estimate_of_the_k_sum's_error_in_the_conductance_percent": 0.5}}, "clean_boundary's_specific_resistance_fOhm_m2": {"r²SCAN": 1.71, "PBEsol": 1.6, "LAK": 1.8}, "added_resistance_fOhm_m2": {"r²SCAN": 0.12, "PBEsol": 0.12, "LAK": 0.12}, "added_as_percent_of_the_clean": {"r²SCAN": 7, "PBEsol": 7, "LAK": 7}, "agreement": "All 3 methods with a value have it raise the resistance, by 7%.", "in_r²SCAN": {"guest's_neighbours_within_1.25_times_its_shortest_bonds_A": {"Co": [2.27], "Si": [2.41, 2.41, 2.47, 2.47, 2.47, 2.5, 2.58]}, "widening_over_the_clean_boundary_A": 0.12, "grains'_slide_from_the_start_A": 0.54, "largest_change_in_a_distance_under_3.5_A_from_the_start_A": 0.49, "guest's_Bader_charge_e": -0.22}, "notes_on_the_results": {"doubts": ["From its start at the searched site the grains slid by 0.5 Å, and neighbours' distances changed by up to 0.5 Å. So the boundary has changed its form, and the added resistance includes that.", "In r²SCAN and PBEsol and LAK this cell or the clean one lacks the second, refined self-consistent run, so their difference is less sure."]}}], "the_boundary": {"about": "In r²SCAN, for the clean boundary in the periodic bicrystal. A bond joins unlike atoms within 2.88 Å. An atom is disturbed if its neighbours lie, as a root mean square, over a tenth of the shortest bond from their places in either grain.", "lattice_constants_A": [5.316, 5.316, 5.316], "energy_J_m2": 0.712, "excess_volume_A3_per_A2": 0.14, "repeat's_area_A2": 34.6, "the_boundary's_plane_is": "no mirror or glide plane", "disturbed_atoms_per_nm2": 43.3, "net_bonds_missing_per_nm2": 2.9, "shortest_distances_A": {"bicrystal": {"Co–Co": 2.41, "Co–Si": 2.22, "Si–Si": 2.42}, "bulk": {"Co–Co": 3.76, "Co–Si": 2.3, "Si–Si": 2.66}}}, "structure_at_2.89_guests_per_nm2": {"guest's_place_among_the_atoms_between_counted_from_0": 27, "repeat_in_the_plane_A": [[3.7587, 0.0, 0.0], [0.0, 9.2068, 0.0]], "lower_crystal": {"fills_the_heights_below_A": 2.702, "vectors_A": [[-3.7587, 0.0, 0.0], [0.0, -9.2068, 0.0], [1.8793, -3.0689, 1.085]], "atoms_A": [["Co", 2.819, -1.174, -0.011], ["Si", 2.819, -0.407, 2.159], ["Si", 2.819, 1.127, 6.5]]}, "atoms_between_A": [["Si", 0.94, 1.119, 3.233], ["Si", 0.94, 5.723, 3.253], ["Co", 0.94, 8.026, 3.248], ["Si", 2.819, 7.254, 4.334], ["Si", 2.819, 2.649, 4.335], ["Co", 2.819, 4.948, 4.329], ["Si", 0.94, 4.177, 5.409], ["Si", 0.94, 8.776, 5.428], ["Co", 0.94, 1.869, 5.409], ["Si", 2.819, 1.105, 6.498], ["Si", 2.819, 5.71, 6.493], ["Co", 2.819, 8.006, 6.52], ["Si", 0.94, 2.63, 7.577], ["Co", 0.94, 4.946, 7.587], ["Si", 0.94, 7.26, 7.616], ["Si", 2.819, 4.168, 8.645], ["Co", 2.819, 1.86, 8.674], ["Si", 2.819, 8.772, 8.674], ["Si", 0.94, 5.718, 9.723], ["Si", 0.94, 1.112, 9.792], ["Co", 0.94, 8.036, 9.846], ["Si", 2.819, 2.548, 10.782], ["Si", 2.819, 7.234, 10.783], ["Co", 2.819, 4.931, 10.838], ["Si", 0.94, 4.065, 11.715], ["Si", 0.94, 8.755, 12.019], ["Co", 0.94, 1.853, 12.076], ["Si", 2.819, 4.846, 13.11], ["Si", 2.819, 7.314, 13.219], ["Si", 2.819, 2.358, 13.331], ["Co", 0.94, 7.913, 14.22], ["Si", 0.94, 0.995, 14.309], ["Si", 0.94, 5.662, 14.383], ["Si", 2.819, 8.629, 15.434], ["Co", 2.819, 1.705, 15.443], ["Si", 2.819, 3.945, 15.523], ["Co", 0.94, 4.797, 16.43], ["Si", 0.94, 7.132, 16.492], ["Si", 0.94, 2.449, 16.557], ["Co", 2.819, 7.853, 17.573], ["Si", 2.819, 5.569, 17.605], ["Si", 2.819, 0.946, 17.627], ["Si", 0.94, 8.626, 18.685], ["Si", 0.94, 4.032, 18.666], ["Co", 0.94, 1.723, 18.707], ["Si", 2.819, 2.498, 19.774], ["Si", 2.819, 7.102, 19.768], ["Co", 2.819, 4.794, 19.748], ["Si", 0.94, 5.564, 20.843], ["Si", 0.94, 0.959, 20.875], ["Co", 0.94, 7.865, 20.853]], "upper_crystal": {"fills_the_heights_above_A": 21.397, "vectors_A": [[3.7587, 0.0, 0.0], [0.0, 9.2068, 0.0], [-1.8793, 3.0689, 1.085]], "atoms_A": [["Co", 0.94, 4.809, 16.514], ["Si", 0.94, 4.042, 18.684], ["Si", 0.94, 2.508, 23.024]]}}, "run_times": ["r²SCAN relaxation between two leads, in our DFT code (87 atoms): 24 s on one H200.", "r²SCAN relaxation of a bicrystal and its third vector, in our DFT code (198 atoms): 472 s on 32 vCPUs (AMD EPYC 9755).", "r²SCAN relaxation of a bicrystal and its third vector, in our DFT code (198 atoms): 11 s on one H100.", "r²SCAN relaxation between two leads, in our DFT code, 2 runs (87 to 261 atoms): 157 to 309 s each on 32 vCPUs (AMD EPYC 9755, Intel Xeon).", "r²SCAN transmission in our DFT code, 3 runs (135 to 405 atoms): 70 to 295 s each on one H100.", "PBEsol transmission in our DFT code, 2 runs (135 to 405 atoms): 84 to 227 s each on one H100.", "LAK transmission in our DFT code, 3 runs (135 to 405 atoms): 63 to 327 s each on one H100.", "PBEsol transmission in our DFT code (135 atoms): 467 s on 32 vCPUs (AMD EPYC).", "r²SCAN relaxation of a bicrystal and its third vector, in our DFT code, 2 runs (66 atoms): 37 to 170 s each on 16 vCPUs (AMD EPYC, Intel Xeon 6975P-C)."]}